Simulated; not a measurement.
{"film": "amorphous Ga–Zn oxide (Ga:Zn = 1:1)", "defect": "one H in an oxygen vacancy", "method": "Plane-wave PAW DFT in VASP 6.6.1, with the potentials In_d, Ga_d_GW, Zn, O and H, at 450 eV, in a periodic amorphous cell of about 72 metal atoms, made self-consistent at the one k-point (¼, ¼, ¼). Each run begins with a rough one in PBEsol, which in a charged cell gives a BRMIX warning, as it starts from neutral atoms. Every run is a single point at a structure that r²SCAN relaxed in our DFT code, in a cell that a learned potential had quenched. A defect's structure is a minimum from a search about one site. It needn't be the lowest there, nor its charge the stable one. The cell has one defect for about 100 O, and a uniform background cancels any charge. Its O are matched to the perfect film's by the least movement, which also names any vacant site, and a distance from the defect is from the nearest of that site and its H. r²SCAN and LAK are meta-GGAs, and HSE06 is a screened hybrid. A shift is a core electron's binding energy, as XPS sees it, less its element's mean in the perfect cell. An initial-state shift has no hole, and is that of the depth of r²SCAN's 1s level, for the metals too. A shift with the hole comes from the cost in total energy of taking an electron from one atom's O 1s, In 3d, Ga 2p or Zn 2p shell and out of the cell, while the valence electrons relax, without spin, and the atoms and the other core electrons are held. That cost less the 1s level's depth is set against its mean over eight O, or two atoms of that metal, drawn at random from the perfect cell, and the difference is added to the initial-state shift. A defect's cell is aligned with the perfect one on the levels of the half of the atoms that lie furthest from the defect. The atoms described are any hydroxyl's O, the nearest metal to any H on metal and, where electrons are trapped, the nearby metal or pair of metals whose spheres gain most s electrons in r²SCAN. Beside an H, those must also match the metals that hold the electrons in our DFT code. If that leaves no O or no metal, the most changed one is added, which is that within 4 Å whose 1s level the defect moves most, up or down. In, Ga and Zn count as bonded to O within 2.65, 2.35 and 2.5 Å, and to H within 2.45, 2.2 and 2.25, and H to O within 1.3.", "film's_making": "The film is modelled by 8 cubic, periodic and stoichiometric cells of 162 atoms, with no surface and no hydrogen of their own. A learned potential cooled each from a melt, at 10 K/ps from 1,900 to 700 K, at no pressure. r²SCAN relaxed the cells to zero pressure, though a cube keeps a shear stress of about 1 GPa, and aged them: it put a vacancy (neutral, and +2) or a proton at each O, or a hydride beside each metal atom, relaxed, undid that and relaxed again, and kept any form that was over 0.04 eV lower with no O–O or metal–metal bond. A wider search can still find lower ones. A sputtered or ALD film isn't made so, and its structure may differ.", "known_errors": "An initial-state shift can have the wrong sign beside a defect: in our first 450 or so defects, r²SCAN's hole added 0.4 to 1.0 eV at a hydroxyl, and took 0.3 to 1.0 eV from a metal with trapped electrons, 0.2 ± 0.1 from a hydride's metal and 0.1 ± 0.2 from an O beside a vacancy. Beside a charged defect that was alone, with no free carriers, the shifts would be roughly 0.2 eV higher for each positive charge and lower for each negative one, which can be 100% of them, and that isn't added. The few drawn atoms leave the zero of the shifts with a hole unsure by about 0.04 eV, or 8% of a shift of 0.5 eV. In five defects' cells, a cutoff of 600 eV or four k-points moved r²SCAN's shifts by at most 0.01 eV, or 2% of their mean size. Between gases, such shifts were within about 5% of those of PySCF with all electrons, though each metal had only two or three gases. No larger cell was tried, and no second code has repeated a film.", "lab_check": "Against hydroxyls' measured O 1s shifts in eight crystalline hydroxides and oxyhydroxides, r²SCAN's were 14% (0.16 eV) off on average, mostly too small, which passes our bar of 25%. LAK's and HSE06's were 12% off. In amorphous InGaZnO₄, ZnGa₂O₄ and ZnAl₂O₄, seven separations of O 1s from a metal's line, less the same in that metal's own oxide, were 92% (0.23 eV) off in r²SCAN, which misses that bar, though the sources themselves scatter by 0.1 to 0.3 eV. The shifts of metal–metal bonds in GaSe and InSe had the right sign and were 33% too small, but are too few for a test. No shift at a vacancy or a hydride was checked.", "series": "XPS shifts: single H atoms in oxygen vacancies in amorphous Ga–Zn oxide (Ga:Zn = 1:1)", "cell": {"name": "cell 1, site 110", "atoms_with_no_defect": "Ga36 Zn36 O90", "side_Å": 12.61, "film's_density_g/cm³": 5.17}, "charge": "+1", "hydrogen_is": "H on metal", "metals_about_the_vacant_site_in_the_perfect_film": "GaZn3", "atoms_within_4_Å_of_the_defect_or_described_below,_by_their_numbers_in_this_cell,_xyz_in_Å": "the vacant site: -0.74 0.16 -0.41; H 161: 0.00 0.00 0.00; Zn 52: 0.71 -0.35 -1.40; Zn 57: -0.72 1.00 1.06; O 73: -2.60 1.30 0.28; Zn 40: -2.13 -1.88 -1.35; O 149: -0.02 -2.21 -1.51; O 75: -0.42 2.97 0.10; O 136: -2.95 -1.54 0.43; O 123: 2.57 -0.11 -1.39; O 155: 0.12 0.09 -3.24; O 94: -0.50 -2.54 1.45; O 80: 0.93 1.80 2.16; O 97: -1.37 0.05 2.68; Ga 12: -2.29 2.97 -0.41; Ga 10: -3.92 0.06 0.18; O 127: -2.73 -0.82 -2.80; O 92: -1.79 2.78 -2.18; Ga 16: -1.96 -1.66 2.16; Zn 58: 1.44 -2.52 1.76; Zn 44: 2.52 0.65 2.34; Ga 28: -0.29 -3.50 -0.12; Zn 51: 0.15 3.33 -1.85; O 153: 1.85 -1.02 2.96; Ga 1: 1.19 3.29 1.09; Zn 68: 3.11 1.67 -1.24; Ga 32: -1.40 -0.65 -4.04; Zn 55: 0.17 -0.68 3.90; O 142: 2.78 -2.81 0.44", "about_this_form": ["The film doesn't go back once this defect is undone, so its changes include a lasting rearrangement."], "atoms": [{"line": "O 1s of atom 149", "is": "the most changed O within 4 Å", "neighbours_(and_how_many_O_each_metal_has)": "Ga at 1.91 Å (4 O), Ga at 1.91 Å (4 O), Zn at 2.01 Å (3 O), Zn at 2.14 Å (4 O)", "from_the_defect_Å": 2.68, "in_the_perfect_film": "Ga at 1.85 Å (4 O), Ga at 1.88 Å (5 O), Zn at 1.95 Å (4 O)", "moved_from_there_Å": 0.49, "initial-state_shift_in_r²SCAN_eV": 0.86, "of_which_the_change_from_the_perfect_film_eV": 0.96, "shift_with_the_hole_eV": {"r²SCAN": 0.8, "LAK": 0.8, "HSE06": 0.84}}, {"line": "Zn 2p of atom 52", "is": "the nearest metal to an H on metal", "neighbours": "O at 1.88, 1.98 and 2.01 Å; H at 1.61 Å; nearest metal Zn at 3.15 Å", "from_the_defect_Å": 1.61, "in_the_perfect_film": "O at 1.87, 1.95, 1.96 and 1.97 Å; nearest metal Zn at 3.02 Å", "moved_from_there_Å": 0.15, "initial-state_shift_in_r²SCAN_eV": 0.44, "of_which_the_change_from_the_perfect_film_eV": 0.78, "shift_with_the_hole_eV": {"r²SCAN": 0.11, "LAK": 0.08, "HSE06": 0.11}}], "other_atoms_within_4_Å": {"columns": "the atom (and its neighbours), its distance from the defect in Å, its initial-state shift in r²SCAN, and the change in that from the perfect film, in eV", "rows": ["Zn 57 (4 O and 1 H, was 4 O) 1.63 0.52 0.19", "O 73 (Ga2Zn, was Ga2) 2.29 0.10 0.65", "Zn 40 (4 O) 2.65 1.21 0.83", "O 75 (Ga2Zn2, was Ga2Zn) 2.87 0.41 0.58", "O 136 (Ga2Zn2) 2.92 0.73 0.58", "O 123 (Zn3) 2.93 -0.47 -0.05", "O 155 (Ga2Zn) 2.96 0.34 0.19", "O 94 (Ga2Zn) 2.96 0.12 0.39", "O 80 (GaZn3) 2.97 0.65 0.19", "O 97 (GaZn3) 3.01 0.36 0.28", "Ga 12 (4 O) 3.21 0.56 0.77", "Ga 10 (4 O) 3.24 0.30 0.55", "O 127 (Ga2Zn) 3.27 0.51 0.20", "O 92 (Ga2Zn) 3.33 0.34 0.32", "Ga 16 (4 O) 3.36 0.09 0.40", "Zn 58 (4 O, was 5 O) 3.39 -0.32 0.30", "Zn 44 (4 O) 3.50 0.27 -0.04", "Ga 28 (4 O, was 5 O) 3.51 0.31 0.20", "Zn 51 (4 O, was 5 O) 3.59 0.69 0.47", "O 153 (GaZn3, was Zn4) 3.63 -0.26 -0.04", "Ga 1 (4 O) 3.66 0.42 0.29", "Zn 68 (4 O) 3.74 0.30 0.12", "Ga 32 (4 O) 3.78 0.42 0.17", "Zn 55 (4 O) 3.96 -0.25 -0.07", "O 142 (GaZn3) 3.98 -0.28 0.22"]}, "initial-state_shifts_in_r²SCAN_of_the_cell's_89_O": {"mean_change_from_the_perfect_film_of_the_13_within_4_Å_eV": 0.34, "greatest_eV": {"here": 0.86, "at_the_same_sites_in_the_perfect_film": 0.8}, "number_over_+0.8_eV": {"here": 1, "at_the_same_sites_in_the_perfect_film": 1}}, "rough_addition_to_the_shifts_beside_the_defect_if_it_were_alone,_with_no_background_or_free_carriers,_as_a_point_charge_in_the_film's_calculated_static_permittivity_eV": 0.25, "mean_seconds_for_one_hole_on_16_vCPUs,_with_the_last_two_starting_from_r²SCAN's_orbitals": {"the start in PBEsol": 296, "r²SCAN": 378, "LAK": 404, "HSE06": 2452}, "run_times": ["r²SCAN ground state, with core levels and field gradients, in VASP, 2 runs (162 atoms): 538 to 800 s each on 16 vCPUs (AMD EPYC, Intel Xeon).", "single points with a core hole in r²SCAN, then LAK, then HSE06, in VASP, 2 runs (162 atoms): 3,116 to 3,946 s each on 16 vCPUs (AMD EPYC).", "LAK ground state, with core levels and field gradients, in VASP (162 atoms): 554 s on 16 vCPUs (Intel Xeon).", "HSE06 ground state, with core levels and field gradients, in VASP (162 atoms): 3,376 s on 16 vCPUs (AMD EPYC)."]}